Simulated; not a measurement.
{"formula": "KMoO2(PO4)", "space_group": "Fddd", "property": "phonon spectrum", "method": {"name": "harmonic phonons by finite displacements in r²SCAN", "program": "Our DFT code for the forces and phonopy 4.13 for the dynamical matrices, with our own scripts for the force constants, their interpolation and the sums", "known_error": "In our tests of r²SCAN, 11 of 136 crystals with a measured structure had an imaginary mode, and in 7 crystals whose lowest mode was at 20i to 73i cm⁻¹, VASP's lay within 9 cm⁻¹ of it. Those tests had phonopy's usual interpolation, and not this one, which hasn't been tested against measurement. It's least sure for the softest sound waves, which it can make too stiff or too soft, above all in layers, chains or molecules."}, "notes": ["The force constants are from frozen waves at 5 distinct wavevectors, on a superlattice that is at least 16 Å across.", "The LO–TO splitting is from Born charges and ε∞ found by perturbation theory in our DFT code with r²SCAN.", "The optical frequencies at Γ are without the shift of the longitudinal modes.", "The zone's boundary is listed only where a wave doubles the cell.", "A negative frequency is an imaginary one.", "Wavevectors q are in the reciprocal axes of the conventional cell.", "The remaining notes are on the crystal's structure and ground state.", "In a wide-gap oxide of Ti, V, Nb, Ta, Mo or W, the gap in r²SCAN is typically 0 to 15% below the measured edge of absorption, by our tests."], "caution": "Some of these results are doubtful; see the notes after them.", "values": {"has_imaginary_modes": true, "most_imaginary_frequency_cm-1": -22, "most_imaginary_at": "q = (0, 1, 0)", "highest_frequency_cm-1": 1202, "optical_frequencies_at_gamma_cm-1": [44, 57, 74, 75, 79, 80, 87, 88, 88, 91, 92, 98, 98, 99, 99, 101, 109, 117, 124, 125, 128, 128, 144, 149, 156, 160, 161, 166, 170, 171, 172, 180, 207, 211, 219, 220, 226, 233, 237, 249, 262, 262, 268, 272, 273, 283, 289, 292, 300, 302, 315, 318, 320, 325, 334, 340, 342, 379, 394, 395, 397, 403, 408, 413, 427, 439, 465, 472, 475, 566, 566, 567, 570, 573, 576, 579, 591, 593, 602, 621, 635, 894, 906, 912, 919, 933, 942, 945, 954, 959, 967, 981, 983, 992, 992, 998, 1000, 1039, 1043, 1048, 1109, 1116, 1134, 1162, 1165], "highest_longitudinal_frequency_at_gamma_cm-1": 1202, "frequencies_at_zone_boundary_cm-1": {"q = (0, 1, 0)": [-22, -22, 53, 53, 73, 73, 77, 77, 81, 81, 92, 92, 96, 96, 97, 97, 112, 112, 114, 114, 114, 114, 117, 117, 138, 138, 152, 152, 158, 158, 168, 168, 168, 168, 199, 199, 224, 224, 227, 227, 246, 246, 254, 254, 257, 257, 281, 281, 282, 282, 292, 292, 298, 298, 317, 317, 333, 333, 345, 345, 392, 392, 394, 394, 407, 407, 420, 420, 449, 449, 476, 476, 565, 565, 572, 572, 578, 578, 581, 581, 620, 620, 620, 620, 899, 899, 918, 918, 940, 940, 948, 948, 974, 974, 976, 976, 991, 991, 1013, 1013, 1043, 1043, 1101, 1101, 1114, 1114, 1177, 1177], "q = (0, 0, 1)": [16, 16, 50, 50, 61, 61, 83, 83, 88, 88, 88, 88, 95, 95, 102, 102, 102, 102, 105, 105, 123, 123, 135, 135, 136, 136, 143, 143, 156, 156, 174, 174, 174, 174, 178, 178, 218, 218, 227, 227, 243, 243, 247, 247, 256, 256, 278, 278, 290, 290, 308, 308, 314, 314, 317, 317, 343, 343, 347, 347, 388, 388, 400, 400, 401, 401, 420, 420, 465, 465, 470, 470, 562, 562, 565, 565, 572, 572, 587, 587, 598, 598, 629, 629, 900, 900, 925, 925, 938, 938, 957, 957, 966, 966, 993, 993, 994, 994, 1005, 1005, 1042, 1042, 1112, 1112, 1123, 1123, 1166, 1166], "q = (1/2, 1/2, 1/2)": [30, 42, 46, 50, 63, 72, 76, 77, 79, 83, 85, 89, 89, 94, 95, 100, 103, 104, 107, 112, 117, 119, 129, 129, 131, 145, 147, 152, 155, 160, 166, 167, 171, 180, 194, 208, 214, 219, 225, 229, 236, 239, 242, 249, 258, 268, 271, 278, 287, 293, 296, 303, 310, 314, 322, 326, 337, 340, 341, 352, 384, 395, 399, 400, 403, 405, 414, 422, 454, 460, 469, 470, 562, 568, 569, 570, 571, 575, 580, 588, 606, 617, 620, 632, 914, 914, 918, 924, 927, 942, 953, 955, 959, 966, 976, 980, 993, 1001, 1008, 1014, 1044, 1044, 1082, 1111, 1116, 1125, 1164, 1181], "q = (1, 0, 0)": [48, 48, 60, 60, 66, 66, 70, 70, 88, 88, 89, 89, 91, 91, 96, 96, 102, 102, 116, 116, 117, 117, 133, 133, 135, 135, 149, 149, 152, 152, 159, 159, 179, 179, 191, 191, 224, 224, 228, 228, 241, 241, 241, 241, 269, 269, 278, 278, 279, 279, 300, 300, 314, 314, 324, 324, 333, 333, 350, 350, 392, 392, 400, 400, 405, 405, 414, 414, 461, 461, 465, 465, 562, 562, 569, 569, 573, 573, 593, 593, 614, 614, 620, 620, 898, 898, 925, 925, 926, 926, 956, 956, 970, 970, 971, 971, 998, 998, 1016, 1016, 1047, 1047, 1101, 1101, 1117, 1117, 1170, 1170]}, "dispersion_cm-1": {"(ζ, 0, 0)": {"ζ = 0": [0, 0, 0, 44, 57, 74, 75, 79, 84, 87, 88, 88, 92, 98, 98, 98, 99, "…", 1109, 1124, 1134, 1162, 1165], "ζ = 1/2*": [33, 44, 54, 57, 59, 65, 79, 80, 84, 84, 85, 88, 90, 91, 96, "…", 1112, 1121, 1127, 1165, 1168], "ζ = 1": [48, 48, 60, 60, 66, 66, 70, 70, 88, 88, 89, 89, 91, 91, 96, 96, 102, 102, 116, 116, 117, 117, 133, 133, 135, 135, 149, 149, 152, 152, "…", 1016, 1016, 1047, 1047, 1101, 1101, 1117, 1117, 1170, 1170]}, "(0, ζ, 0)": {"ζ = 0": [0, 0, 0, 44, 57, 74, 75, 79, 80, 87, 88, 88, 91, 92, 98, 98, 99, "…", 1109, 1116, 1134, 1162, 1202], "ζ = 1/2*": [-18, 20, 41, 50, 57, 72, 76, 78, 82, 90, 90, 90, 92, 92, 96, "…", 1110, 1116, 1126, 1165, 1194], "ζ = 3/4*": [-27, 10, 49, 55, 69, 73, 75, 75, 83, 83, 91, 91, 93, 95, 98, "…", 1112, 1115, 1116, 1170, 1186], "ζ = 1": [-22, -22, 53, 53, 73, 73, 77, 77, 81, 81, 92, 92, 96, 96, 97, 97, 112, 112, 114, 114, 114, 114, 117, 117, 138, 138, 152, 152, 158, 158, "…", 1013, 1013, 1043, 1043, 1101, 1101, 1114, 1114, 1177, 1177]}, "(0, 0, ζ)": {"ζ = 0": [0, 0, 0, 44, 57, 74, 78, 79, 80, 87, 88, 88, 91, 92, 98, 98, 99, "…", 1110, 1116, 1134, 1162, 1165], "ζ = 1/2*": [23, 36, 40, 57, 60, 67, 70, 72, 83, 84, 88, 88, 89, 92, 93, "…", 1114, 1115, 1131, 1163, 1166], "ζ = 1": [16, 16, 50, 50, 61, 61, 83, 83, 88, 88, 88, 88, 95, 95, 102, 102, 102, 102, 105, 105, 123, 123, 135, 135, 136, 136, 143, 143, 156, 156, "…", 1005, 1005, 1042, 1042, 1112, 1112, 1123, 1123, 1166, 1166]}}, "density_of_states": {"bin_width_cm-1": 100, "percent_of_modes": [15, 18, 15, 12, 8, 8, 4, 0, 0, 12, 5, 5], "percent_imaginary": 0.1}, "mean_frequency_cm-1": null, "zero_point_energy_meV_per_atom": null, "vibrational_entropy_J_per_K_mol_atoms": null, "isochoric_heat_capacity_J_per_K_mol_atoms": null}, "structure": {"origin_choice": 2, "cell": {"a": 11.142, "b": 12.373, "c": 15.503}, "sites": [["K", "16e", 0.3444, 0.125, 0.125], ["Mo", "16f", 0.125, 0.4029, 0.125], ["P", "16g", 0.125, 0.125, 0.4908], ["O", "32h", 0.0337, 0.0683, 0.4294], ["O", "32h", 0.0627, 0.0387, 0.7061], ["O", "32h", 0.0781, 0.3158, 0.2027]], "relaxed_in": "r²SCAN", "starting_structure": "a calculated one from the Materials Project"}, "ground_state": {"method": "r²SCAN", "program": "our DFT code", "energy_above_hull_meV_per_atom": 0, "magnetic_order": "none"}, "notes_on_the_results": {"notes": ["For the interpolation, each force constant, apart from the dipoles' part, which is summed by Ewald's method, is shared among its pair's periodic images, with weights that fall as the seventh power of their distance, and the shares are then adjusted to meet Born and Huang's conditions of rotational invariance and zero stress. That leaves the modes at the superlattice's own wavevectors as they were calculated.", "There are imaginary modes at 1 of the 5 wavevectors that were calculated. The lowest calculated mode is 22i cm⁻¹ at the zone-boundary point q = (0, 1, 0). It has 51% of its kinetic energy on O, 30% on K and 15% on Mo. O moves furthest. So the crystal would probably distort at 0 K, unless zero-point motion prevents it. Heat can make such a structure stable, which harmonic phonons can't show.", "The sums over the modes don't count as values, since they need every mode to be real. With every imaginary mode, which is 0.1% of all, taken as a real one of the same size, the sums over the zone give a mean frequency of 437 cm⁻¹, a zero-point energy of 81.2 meV per atom, and at 298 K an entropy of 20.8 and a heat capacity of 17.3 J/(K·mol of atoms). The lowest gap in the spectrum runs from 427 to 439 cm⁻¹.", "The dispersion's lines are in the reciprocal axes of the conventional cell, and run from Γ up to the wave that doubles the primitive cell. A point with * is interpolated, which is least sure for the lowest branches, and can make a real mode imaginary, or an imaginary one real. At ζ = 0 the longitudinal modes have their shift for that direction. A mode with * that lies below the lowest calculated one may be the interpolation's own error. Only the lowest and the highest modes are listed, and … stands for the rest."]}, "run_times": {"this_property": ["Our DFT code, r²SCAN single point, 125 runs: from 14 s (36 atoms, 4×4×4 k-mesh) to 77 s (72 atoms, 32 k-points) on 16 vCPUs (AMD EPYC), summing to 94 min.", "Our DFT code, r²SCAN DFPT permittivity and Born charges with their ground state (36 atoms, 16 k-points, further k-points of its own for the field's response): 19 s on 16 vCPUs (AMD EPYC).", "phonopy, phonon spectrum and thermal properties from given force constants (36 atoms): 14 s on 4 vCPUs (AMD EPYC).", "phonopy, phonon spectrum and thermal properties from given force constants (36 atoms): 2.2 min on 1 vCPU (Intel Xeon).", "phonopy, phonon density of states from given force constants (36 atoms): 37 s on 1 vCPU (Intel Xeon).", "phonopy, phonon dispersion from given force constants (36 atoms): 3 s on 1 vCPU (Intel Xeon).", "Together these used 25 vCPU-hours."]}}